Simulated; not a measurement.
{"formula": "CoAlSi", "space_group": "F-43m", "property": "Bader charges", "method": {"name": "r²SCAN, with Bader's analysis of the density", "program": "our DFT code", "known_error": "In our tests on over 100 crystals, our DFT code's and VASP's mean charges of an element differed by 0.01 e in the median, and by about 0.3 e at most, in perchlorates, where our DFT code's match a calculation with all the electrons."}, "notes": ["A Bader charge is not an oxidation state: in a salt it's usually smaller, and in an alloy it also counts how the atoms share the space.", "Our own script averages the atoms' charges, and gives any maximum of the density on a bond between two like atoms of a non-metal or metalloid to those atoms.", "Electrons between the atoms, as in an electride, count as an atom's unless the density has a maximum there.", "The remaining notes are on the crystal's structure and ground state.", "r²SCAN puts the magnetic metals Cr, Fe and Co too low in energy beside many of their compounds, so one that has been made can seem unstable, most of all where that element is among its competing phases."], "values": {"mean_charges_e": {"Co": -1.88, "Al": 2.07, "Si": -0.19}, "mean_basin_volumes_Å3": {"Co": 18.4, "Al": 5.5, "Si": 16.6}}, "structure": {"cell": {"a": 5.454}, "sites": [["Co", "4a", 0, 0, 0], ["Al", "4c", 0.25, 0.25, 0.25], ["Si", "4d", 0.75, 0.75, 0.75]], "relaxed_in": "r²SCAN", "starting_structure": "a calculated one from the Open Quantum Materials Database"}, "ground_state": {"method": "r²SCAN", "program": "our DFT code", "energy_above_hull_meV_per_atom": 106, "magnetic_order": "none"}, "notes_on_the_results": {"notes": ["The remaining notes are on the crystal's structure and ground state.", "Another structure of this formula, one from Alexandria in space group P2_1/m, lies 39 meV per atom below the crystal."]}, "run_times": {"this_property": ["Our DFT code, r²SCAN single point with Bader charges (3 atoms, 17×17×17 k-mesh): 6 s on 4 vCPUs (AMD EPYC)."]}}